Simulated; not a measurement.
{"formula": "Sr2CaSiO", "space_group": "P4/mmm", "property": "optical response and colour of a metal", "method": {"name": "r²SCAN", "program": "dft", "known_error": "In our tests on 21 metals, its reflectance near 633 nm missed the measured one by 4 percentage points in the median, but by 19 to 28 in copper, TiN and AuAl₂, and in an earlier test by 38 in VN."}, "notes": ["The spectrum is that of independent particles, without local fields or spin–orbit coupling. The free electrons' damping isn't calculated, but taken as 0.1 eV. The transitions between bands are smeared by 0.1 eV, and their lifetimes, which would smooth peaks and dips, are left out.", "A reflectance is a flat surface's at normal incidence, and the colour is that of its mirror reflection in daylight. They and ε are means over polarisations. The film is free-standing and has that mean ε, and the sunlight is AM1.5G. The sphere is far smaller than the wavelength, and a value for a range is a mean over photon energy."], "caution": "Some of these results are doubtful; see the notes after them.", "values": {"unscreened_plasma_energy_of_free_electrons_eV": null, "polarisation_of_plasmon_and_onset": "none, as they are those of the mean ε", "lowest_plasmon_eV": null, "interband_onset_eV": null, "reflectance_percent": {"450 nm": 36, "550 nm": 35, "633 nm": 34, "650 nm": 34}, "permittivity_at_633_nm": {"ε1": 9.0, "ε2": 8.3}, "interband_ε2": {"0.5 eV": 6.7, "0.75 eV": 6.7, "1 eV": 6.9, "1.25 eV": 7.3, "1.5 eV": 7.6, "2 eV": 8.5, "3 eV": 11, "5 eV": 3.7}, "colour_CIELAB": {"L*": 65, "a*": 1, "b*": -2, "C*": 2}, "sunlight_absorbed_by_an_opaque_piece_percent": 65, "daylight_through_a_10_nm_film_percent": 42, "width_of_hyperbolic_range_eV": 0.0, "absorption_of_a_small_sphere_in_water_um2_per_um3": {"400 to 700 nm": 12, "700 to 1350 nm": 4.4}, "mean_interband_ε2_from_800_to_2500_nm": 7.1}, "structure": {"cell": {"a": 5.007, "c": 4.779}, "sites": [["Sr", "2e", 0, 0.5, 0.5], ["Ca", "1a", 0, 0, 0], ["Si", "1c", 0.5, 0.5, 0], ["O", "1b", 0, 0, 0.5]], "relaxed_in": "r²SCAN", "starting_structure": "a calculated one from the Alexandria database"}, "ground_state": {"method": "r²SCAN", "program": "dft", "energy_above_hull_meV_per_atom": 60, "magnetic_order": "none"}, "notes_on_the_results": {"notes": ["In this method it is a semimetal, whose few free carriers depend on how the Fermi level is smeared. Their plasma energy comes out about 0.3 eV (0.3 across c and 0.5 along c), which is too rough to count as a value, and the plasmon gets none either.", "Up to 8 eV, the mean ε₂ of the transitions between bands has local peaks of 11 at 3.0 eV and 4.5 at 5.6 eV. It is already over 1 at 0.3 eV, the lowest energy that is looked at, so no onset is given.", "At 633 nm, depending on the polarisation, it reflects 35% across c and 32% along c, a contrast of 3 points.", "The absorption of a small sphere of it in water has no strong, clear peak between 0.5 and 5 eV, but rises to 113 μm² per μm³ by 5 eV. The sphere's plasmon needs ε₁ near −3.5 and a small ε₂.", "From 4.97 eV to 5.59 eV, ε₁ is negative for one polarisation and positive for another, and that is the widest of several such stretches. But to count as hyperbolic it has to be larger in size than ε₂ in both, and no such range is 0.05 eV wide. Within that stretch it comes nearest at 5.20 eV, where ε is −1.5 + 3.1i across c and 1.4 + 4.2i along c.", "The remaining notes are on the crystal's structure and ground state.", "The ground state's bands, in r²SCAN, touch or overlap only slightly, and that functional can close a real gap."]}, "run_times": {"this_property": ["r²SCAN single point with independent-particle optics (5 atoms, 250 k-points, 69 bands, k·p interpolation between the k-points): 38 s on 4 vCPUs (Intel Xeon)."]}}